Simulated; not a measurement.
{"formula": "TiVSe4", "space_group": "P2/m", "property": "Bader charges", "method": {"name": "r²SCAN+rVV10, with Bader's analysis of the density", "program": "our DFT code", "known_error": "In our tests on over 100 crystals, our DFT code's and VASP's mean charges of an element differed by 0.01 e in the median, and by about 0.3 e at most, in perchlorates, where our DFT code's match a calculation with all the electrons."}, "notes": ["A Bader charge is not an oxidation state: in a salt it's usually smaller, and in an alloy it also counts how the atoms share the space.", "Our own script averages the atoms' charges, and gives any maximum of the density on a bond between two like atoms of a non-metal or metalloid to those atoms.", "Electrons between the atoms, as in an electride, count as an atom's unless the density has a maximum there.", "The remaining notes are on the crystal's structure and ground state.", "Without a U, r²SCAN+rVV10 can turn an insulating sulfide or selenide with moments into a metal, as r²SCAN did GaV₄S₈ in our tests, though most such metals had no gap in HSE06 either.", "r²SCAN+rVV10 can give a metal moments that are too large, or that the real one lacks, and can choose the wrong order."], "structure": {"cell": {"a": 6.026, "b": 3.465, "c": 6.085, "beta": 90.24}, "sites": [["Ti", "1a", 0, 0, 0], ["V", "1e", 0.5, 0.5, 0], ["Se", "2m", 0.337, 0, 0.7498], ["Se", "2n", 0.1683, 0.5, 0.254]], "relaxed_in": "r²SCAN+rVV10", "starting_structure": "a calculated one from the Materials Project"}, "values": {"mean_charges_e": {"Ti": 1.68, "V": 1.41, "Se": -0.77}, "mean_basin_volumes_Å3": {"Ti": 9.4, "V": 9.9, "Se": 26.9}}, "ground_state": {"method": "r²SCAN+rVV10", "program": "our DFT code", "energy_above_hull_meV_per_atom": 11, "magnetic_order": "ferromagnetic"}, "run_times": {"this_property": ["Our DFT code, r²SCAN+rVV10 single point with Bader charges (6 atoms, 640 k-points, spin-polarised): 39 s on 16 vCPUs (AMD EPYC)."]}}